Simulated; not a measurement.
{"formula": "La2B5", "space_group": "P2_1/c", "property": "electric field gradients and quadrupole couplings", "method": {"name": "r²SCAN", "program": "dft", "known_error": "These runs use the DFT code's usual PAW data, as the ground state did."}, "notes": ["The gradients are for atoms at rest. Vzz is the tensor's principal value of largest size. A coupling is the size of eQVzz/h, for the isotope's tabulated quadrupole moment Q (Stone, IAEA, INDC(NDS)-0833, 2021). A site's number counts its element's sites in the structure's order.", "The gradients are those of the magnetic state, whose order, uneven filling of the orbitals or slight distortion can give a site a gradient or an asymmetry that the structure's symmetry forbids. Where it makes a site's atoms differ, the largest is given. An NQR line leaves out the hyperfine field of that order, which would split it."], "caution": "Some of these results are doubtful; see the notes after them.", "values": {"sites": {"La1": {"Vzz_1e21_V_per_m2": -15.4, "asymmetry": 0.58, "isotope": "139La", "quadrupole_coupling_size_MHz": 76.6, "highest_NQR_line_MHz": 15.8}, "La2": {"Vzz_1e21_V_per_m2": -17.7, "asymmetry": 0.88, "isotope": "139La", "quadrupole_coupling_size_MHz": 88.0, "highest_NQR_line_MHz": 17.3}, "B1": {"Vzz_1e21_V_per_m2": -1.68, "asymmetry": 0.45, "Vzz_axis": "at 20° to its shortest bond (to B)", "isotope": "11B", "quadrupole_coupling_size_MHz": 1.65, "highest_NQR_line_MHz": 0.854}, "B2": {"Vzz_1e21_V_per_m2": -0.65, "asymmetry": 0.27, "Vzz_axis": "at 14° to its shortest bond (to B)", "isotope": "11B", "quadrupole_coupling_size_MHz": 0.637, "highest_NQR_line_MHz": 0.322}, "B3": {"Vzz_1e21_V_per_m2": -0.46, "asymmetry": 0.07, "Vzz_axis": "towards a neighbouring B", "isotope": "11B", "quadrupole_coupling_size_MHz": 0.448, "highest_NQR_line_MHz": 0.224}, "B4": {"Vzz_1e21_V_per_m2": -0.49, "asymmetry": 0.34, "Vzz_axis": "towards a neighbouring B", "isotope": "11B", "quadrupole_coupling_size_MHz": 0.477, "highest_NQR_line_MHz": 0.243}, "B5": {"Vzz_1e21_V_per_m2": -0.52, "asymmetry": 0.47, "Vzz_axis": "at 30° to its shortest bond (to B)", "isotope": "11B", "quadrupole_coupling_size_MHz": 0.513, "highest_NQR_line_MHz": 0.266}}}, "structure": {"cell": {"a": 7.366, "b": 7.413, "c": 7.443, "beta": 99.18}, "sites": [["La", "4e", 0.2357, 0.1868, 0.1409], ["La", "4e", 0.2357, 0.6811, 0.27], ["B", "4e", 0.0868, 0.5014, 0.9455], ["B", "4e", 0.3211, 0.5005, 0.972], ["B", "4e", 0.4978, 0.5404, 0.83], ["B", "4e", 0.4988, 0.1697, 0.4589], ["B", "4e", 0.4998, 0.5949, 0.5948]], "relaxed_in": "r²SCAN", "starting_structure": "a guess, made by putting other elements into another crystal's structure, and relaxing or resizing it with learned potentials"}, "ground_state": {"method": "r²SCAN", "program": "dft", "energy_above_hull_meV_per_atom": 14, "magnetic_order": "ferromagnetic", "kind_of_order_is_decided_in_this_method": false}, "notes_on_the_results": {"notes": ["At La1 and La2, a coarser mesh of k-points may change the gradient by up to a quarter, or by 0.04 × 10²¹ V/m² where it is small.", "Where the asymmetry is near 1, Vzz's sign and axis say little.", "The remaining notes are on the crystal's structure and ground state.", "The magnetic order is undecided, since a rougher run with opposed spins, which are slight within the atomic spheres, ended near or below parallel spins and wasn't followed up. DFT often gives a metal weak moments that the real one lacks, so this one's may not be real."]}, "run_times": {"this_property": ["r²SCAN single point with electric field gradients (28 atoms, 240 k-points, spin-polarised): 3.4 min on 16 vCPUs (Intel Xeon).", "r²SCAN single point with electric field gradients on a coarser k-mesh as a check (28 atoms, 126 k-points, spin-polarised): 7.5 min on 4 vCPUs (Intel Xeon).", "Together these used 84 vCPU-minutes."]}}